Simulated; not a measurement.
{"formula": "La3Mg4Sn4", "space_group": "Immm", "property": "plasma frequency and Fermi velocity", "method": {"name": "r²SCAN", "program": "The DFT code and BoltzTraP2 26.3.1", "known_error": "In our tests on 28 metals, its plasma frequencies missed the measured ones by 13% in the median and were mostly too high, most of all in the magnets Fe and FeSn, at 1.7 and 2.6 times the measured."}, "notes": ["BoltzTraP2 interpolated the bands from 313 irreducible k-points. The sums over the Fermi surface are at 300 K, without spin–orbit coupling. The plasma frequency is Drude's, unscreened. All electrons are taken to have one mean free path λ, which isn't calculated. Correlations that make electrons heavier are left out.", "These are the figures of the magnetic order that is given, and can change much with that order."], "caution": "The crystal's structure or ground state is in some doubt; see the notes after the results.", "structure": {"cell": {"a": 4.603, "b": 8.508, "c": 15.575}, "sites": [["La", "2a", 0, 0, 0], ["La", "4j", 0.5, 0, 0.3899], ["Mg", "8l", 0, 0.31, 0.3243], ["Sn", "4h", 0, 0.2183, 0.5], ["Sn", "4i", 0, 0, 0.2278]], "relaxed_in": "r²SCAN", "starting_structure": "a calculated one from the Alexandria database"}, "values": {"plasma_frequency_eV": 2.48, "rms_fermi_velocity_1e5_m_per_s": 3.97, "resistivity_times_mean_free_path_1e-16_ohm_m2": 34.9, "lowest_plasma_frequency_eV": 1.51, "highest_plasma_frequency_eV": 2.92, "resistivity_times_mean_free_path_along_best_axis_1e-16_ohm_m2": 24.4, "resistivity_times_mean_free_path_along_worst_axis_1e-16_ohm_m2": 79.8, "spin_polarisation_of_current_percent": 38}, "ground_state": {"method": "r²SCAN", "program": "dft", "energy_above_hull_meV_per_atom": 37, "magnetic_order": "ferromagnetic"}, "notes_on_the_results": {"notes": ["The plasma frequency is 2.92 eV along a, 2.77 along b and 1.51 along c, with a root mean square of 2.48.", "The resistivity times λ is 24.4 × 10⁻¹⁶ Ω m² along a, 30.8 along b and 79.8 along c, with a harmonic mean of 34.9.", "The mean plasma frequency is 2.06 eV for the majority spin and 1.38 eV for the minority spin, which add in squares. In these sums the two spins have 0.27 and 0.15 states per eV and atom, with root-mean-square velocities of 4.09 and 3.73 × 10⁵ m/s. With one relaxation time, the current's spin polarisation is 38%, in favour of the majority spin.", "The remaining notes are on the crystal's structure and ground state.", "DFT often gives a metal weak moments that the real one lacks, so this one's may not be real."]}, "run_times": {"this_property": ["r²SCAN single point with band energies, 5 runs (11 atoms, 288 k-points, spin-polarised): from 37 s (bands at 135 k-points) to 68 s (bands at 320 k-points) on 16 vCPUs (AMD EPYC), summing to 4.2 min.", "BoltzTraP2, band interpolation and Boltzmann transport, 3 runs (11 atoms): from 3 s (11 bands, 51 irreducible k-points) to 4 s (12 bands, 313 irreducible k-points) on 4 vCPUs (Intel Xeon), summing to 10 s.", "Together these used 69 vCPU-minutes."]}}